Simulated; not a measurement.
{"formula": "Nb2PdS5", "space_group": "C2/m", "property": "optical response and colour of a metal", "method": {"name": "r²SCAN", "program": "dft", "known_error": "In our tests on 21 metals, its reflectance near 633 nm missed the measured one by 4 percentage points in the median, but by 19 to 28 in copper, TiN and AuAl₂, and in an earlier test by 38 in VN."}, "notes": ["The spectrum is that of independent particles, without local fields or spin–orbit coupling. The free electrons' damping isn't calculated, but taken as 0.1 eV. The transitions between bands are smeared by 0.1 eV, and their lifetimes, which would smooth peaks and dips, are left out.", "A reflectance is a flat surface's at normal incidence, and the colour is that of its mirror reflection in daylight. They and ε are means over polarisations. The film is free-standing and has that mean ε, and the sunlight is AM1.5G. The sphere is far smaller than the wavelength, and a value for a range is a mean over photon energy. The dip is the lowest clear local minimum from 390 to 750 nm, and its place is only rough."], "structure": {"cell": {"a": 12.42, "b": 3.306, "c": 15.803, "beta": 108.31}, "sites": [["Pd", "2a", 0, 0, 0], ["Pd", "2c", 0, 0, 0.5], ["Nb", "4i", 0.1436, 0, 0.3751], ["Nb", "4i", 0.4317, 0, 0.8182], ["S", "4i", 0.0816, 0, 0.8853], ["S", "4i", 0.1696, 0, 0.1184], ["S", "4i", 0.2565, 0, 0.6902], ["S", "4i", 0.3548, 0, 0.4974], ["S", "4i", 0.4914, 0, 0.3076]], "relaxed_in": "r²SCAN", "starting_structure": "a calculated one from the Materials Project"}, "values": {"unscreened_plasma_energy_of_free_electrons_eV": null, "polarisation_of_plasmon_and_onset": "none, as they are those of the mean ε", "lowest_plasmon_eV": null, "interband_onset_eV": null, "reflectance_percent": {"450 nm": 35, "550 nm": 34, "633 nm": 31, "650 nm": 31}, "permittivity_at_633_nm": {"ε1": 9.8, "ε2": 5.9}, "dip_in_reflectance": {"wavelength_nm": 700, "reflectance_percent": 31}, "interband_ε2": {"0.5 eV": 14, "0.75 eV": 25, "1 eV": 13, "1.25 eV": 7.7, "1.5 eV": 6.2, "2 eV": 5.9, "3 eV": 10, "5 eV": 11}, "colour_CIELAB": {"L*": 64, "a*": -1, "b*": -3, "C*": 3}, "sunlight_absorbed_by_an_opaque_piece_percent": 64, "daylight_through_a_10_nm_film_percent": 46, "width_of_hyperbolic_range_eV": 0.0, "absorption_of_a_small_sphere_in_water_um2_per_um3": {"400 to 700 nm": 8.4, "700 to 1350 nm": 5.8}, "mean_interband_ε2_from_800_to_2500_nm": 13}, "ground_state": {"method": "r²SCAN", "program": "dft", "energy_above_hull_meV_per_atom": 2, "magnetic_order": "none"}, "notes_on_the_results": {"notes": ["In this method it is a semimetal, whose few free carriers depend on how the Fermi level is smeared. Their plasma energy comes out about 1.0 eV (1.2 along a, 1.1 along b and 0.4 perpendicular to the ab plane), which is too rough to count as a value, and the plasmon gets none either.", "Up to 8 eV, the mean ε₂ of the transitions between bands has local peaks of 25 at 0.8 eV, 11 at 3.1 eV and 11 at 4.9 eV. It is already over 1 at 0.3 eV, the lowest energy that is looked at, so no onset is given.", "At 633 nm, depending on the polarisation, the reflectance runs from 28 to 37%, a contrast of 9 points.", "Between 0.5 and 5 eV, a small sphere of it in water absorbs with its most prominent peak at 1.00 eV, where its cross-section for each volume is 6.1 μm² per μm³ and ε is 2.7 + 5.6i for the polarisation that absorbs most. By 5 eV that cross-section has risen further, to 37. The sphere's plasmon needs ε₁ near −3.5 and a small ε₂.", "From 6.49 eV to 8 eV, the highest that is looked at, ε₁ is negative for one polarisation and positive for another, and that is the widest of several such stretches. But to count as hyperbolic it has to be larger in size than ε₂ in both, and no such range is 0.05 eV wide. Within that stretch it comes nearest at 7.80 eV, where ε is −1.3 + 3.7i along b and 1.5 + 5.3i along a."]}, "run_times": {"this_property": ["r²SCAN single point with independent-particle optics (16 atoms, 216 k-points, 119 empty bands): 27 min on 16 vCPUs (AMD EPYC)."]}}